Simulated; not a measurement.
{"formula": "WNi5Cu2", "space_group": "I4/mmm", "property": "relaxed structure and formation energy", "method": {"name": "r²SCAN", "program": "dft", "known_error": "On alloys and other crystals with few anions or none in our tests, it missed measured formation enthalpies by 0.05 eV per atom and volumes by 1.5% on average. Its competing phases and elements may have used any of our builds. Put on one zero, their energies agreed within 0.13 meV per atom in nine of ten, but about one magnetic run in fifty ended in another state."}, "notes": ["A learned potential took the relaxation's first steps, and DFT finished it. No distortion of lower symmetry was looked for, except any that an order of spins or orbitals brings, so the crystal may be unstable against one.", "The values with spin–orbit coupling rest on a further run, with no atom moved. All the others leave it out.", "The hull is built from a list of measured and predicted phases of these elements, in the same method. Most of those were relaxed by a learned potential and then loosely by DFT, which in a few left the potential's cell as it was.", "In our tests the cohesive energies of 22 transition metals missed by 0.4 eV per atom on average, and a compound carries its elements' errors in proportion.", "The states at the Fermi level are averaged over about 0.1 eV.", "A label such as Ni1 counts that element's sites, in the structure's order.", "The formation energy is relative to bcc W, ferromagnetic fcc Ni and fcc Cu.", "Our list of phases has no other structure of this formula, so none was compared."], "values": {"formation_energy_eV_per_atom": -0.009, "energy_above_hull_meV_per_atom": 29, "cohesive_energy_eV_per_atom": 4.89, "band_gap_eV": 0.0, "states_at_fermi_level_per_eV_per_atom": 0.84, "unenhanced_sommerfeld_coefficient_mJ_per_K2_per_mol_of_atoms": 1.97, "density_g_per_cm3": 11.12, "volume_Å3_per_atom": 11.28, "magnetic_order": "none", "formation_energy_with_spin_orbit_eV_per_atom": -0.008, "band_gap_with_spin_orbit_eV": 0.0, "states_at_fermi_level_with_spin_orbit_per_eV_per_atom": 0.84, "dimensions_of_bonding": 3, "is_polar": false, "nearest_neighbours_Å": {"Ni–Cu": 2.49, "Ni–Ni": 2.5, "W–Ni": 2.5}, "neighbours": {"W": "12 Ni (8 at 2.50 and 4 at 2.54 Å) [cuboctahedron]", "Ni1": "8 Ni at 2.50 Å and 4 W at 2.54 Å [cuboctahedron]", "Ni2": "4 Cu (2 at 2.49 and 2 at 2.54 Å), 2 W at 2.50 Å and 6 Ni (2 at 2.50 and 4 at 2.54 Å) [cuboctahedron]", "Cu": "8 Ni (4 at 2.49 and 4 at 2.54 Å) and 4 Cu at 2.54 Å [cuboctahedron]"}, "shortest_distances_of_other_pairs_Å": {"W–Cu": 3.53, "W–W": 3.6}, "lowest_mixture_of_other_formulas": [{"formula": "WNi4", "space_group": "I4/m", "share_of_atoms": 0.625, "formation_energy_eV_per_atom": -0.061, "structure_is_from": "the Materials Project"}, {"formula": "Cu", "share_of_atoms": 0.25}, {"formula": "Ni", "share_of_atoms": 0.125}], "energy_above_that_mixture_meV_per_atom": 29}, "structure": {"cell": {"a": 3.595, "c": 13.966}, "sites": [["W", "2a", 0, 0, 0], ["Ni", "2b", 0, 0, 0.5], ["Ni", "8g", 0, 0.5, 0.1242], ["Cu", "4e", 0, 0, 0.2528]], "relaxed_in": "r²SCAN", "before_relaxation": {"source": "a calculated one from the Alexandria database", "space_group": "I4/mmm", "cell": {"a": 3.634, "c": 14.182}, "sites": [["W", "2a", 0, 0, 0], ["Ni", "2b", 0, 0, 0.5], ["Ni", "8g", 0, 0.5, 0.1238], ["Cu", "4e", 0, 0, 0.2528]]}}, "notes_on_the_results": {"notes": ["No lower state came from starting with parallel or opposed spins."]}, "run_times": {"relaxation_and_ground_state": ["The learned potential PET-OMat, first guess at the structure, which DFT may not use (8 atoms): 11 s on 4 vCPUs (AMD EPYC).", "r²SCAN single point, 16 runs: from 8 s (8 atoms, 400 k-points, light settings) to 20 s (16 atoms, 196 k-points, spin-polarised, light settings) on 4 vCPUs (AMD EPYC), summing to 3.4 min.", "r²SCAN single point (16 atoms, 200 k-points, spin-polarised, light settings): 18 s on 16 vCPUs (AMD EPYC).", "r²SCAN relaxation (8 atoms, 400 k-points, 5 steps): 13 s on 4 vCPUs (AMD EPYC).", "r²SCAN single point with band energies (8 atoms, 512 k-points, bands at 223 k-points): 20 s on 4 vCPUs (AMD EPYC).", "r²SCAN single point with density of states (8 atoms, 243 k-points, 1,944-point k-mesh for the density of states): 12 s on 4 vCPUs (AMD EPYC).", "r²SCAN+SOC single point with density of states (8 atoms, 243 k-points, 1,944-point k-mesh for the density of states): 21 s on 16 vCPUs (AMD EPYC).", "Together these used 28 vCPU-minutes."]}}